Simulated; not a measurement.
{"formula": "BaPtGe3", "space_group": "I4mm", "property": "phonon spectrum", "method": {"name": "harmonic phonons by finite displacements in r²SCAN", "program": "The DFT code for the forces and phonopy 4.13 for the interpolation, with our own scripts for the force constants and sums", "known_error": "In our tests on crystals that r²SCAN makes metals without moments, the entropy at 298 K was typically 2% from the measured one and at worst 13% too low (13 crystals), the highest optical frequency at Γ, without any longitudinal shift, typically 4% and at worst 14% (14), and the zone's boundary wasn't tested."}, "notes": ["The force constants are from frozen waves at 10 distinct wavevectors, on a superlattice that is at least 12 Å across.", "The electrons are smeared by 0.15 eV, which weakens any anomaly that comes from the Fermi surface.", "The sums over the modes are given whether or not the crystal survives to each temperature, and leave out anharmonicity, thermal expansion and the electrons' part.", "The k-points can move a metal's low modes far: in our tests a denser mesh raised one by half in one metal, and made a large imaginary one real in another.", "An instability that the Fermi surface causes between the calculated wavevectors could be missed, as could a weak one to a uniform strain.", "The Debye temperature is that of a Debye spectrum with the same mean frequency, and can lie far from the usual one, which rests on the sound waves.", "The dispersion's lines are in the reciprocal axes of the conventional cell, and run from Γ up to the wave that doubles the primitive cell. A point with * is interpolated, which is least sure for the lowest branches, and can make a real mode imaginary.", "Wavevectors q are in the reciprocal axes of the conventional cell.", "The values leave out spin–orbit coupling."], "values": {"has_imaginary_modes": false, "highest_frequency_cm-1": 225, "optical_frequencies_at_gamma_cm-1": [95, 95, 110, 115, 115, 148, 148, 150, 154, 195, 195, 208], "frequencies_at_zone_boundary_cm-1": {"q = (0, 0, 1)": [62, 62, 75, 75, 98, 103, 103, 107, 146, 148, 151, 151, 187, 194, 194], "q = (1/2, 0, 1/2)": [69, 69, 85, 86, 91, 103, 106, 133, 137, 140, 158, 169, 182, 195, 201], "q = (1/2, 1/2, 0)": [78, 83, 85, 90, 95, 97, 100, 137, 138, 147, 167, 167, 171, 175, 225]}, "dispersion_cm-1": {"(ζ, 0, 0)": {"ζ = 0": [0, 0, 0, 95, 95, 110, 115, 115, 148, 148, 150, 154, 195, 195, 208], "ζ = 1/4*": [41, 43, 69, 92, 94, 97, 114, 122, 141, 142, 158, 165, 195, 196, 201], "ζ = 1/2": [69, 75, 81, 86, 88, 104, 106, 134, 139, 139, 159, 168, 183, 194, 201], "ζ = 3/4*": [67, 68, 81, 83, 99, 100, 102, 120, 145, 147, 152, 159, 184, 194, 198], "ζ = 1": [62, 62, 75, 75, 98, 103, 103, 107, 146, 148, 151, 151, 187, 194, 194]}, "(ζ, ζ, 0)": {"ζ = 0": [0, 0, 0, 95, 95, 110, 115, 115, 148, 148, 150, 154, 195, 195, 208], "ζ = 1/8*": [28, 30, 51, 94, 97, 101, 113, 120, 141, 146, 156, 160, 192, 198, 204], "ζ = 1/4": [52, 60, 85, 90, 90, 100, 109, 125, 137, 144, 161, 169, 185, 191, 209], "ζ = 3/8*": [69, 80, 86, 89, 93, 97, 105, 136, 136, 143, 164, 172, 175, 179, 220], "ζ = 1/2": [78, 83, 85, 90, 95, 97, 100, 137, 138, 147, 167, 167, 171, 175, 225]}, "(0, 0, ζ)": {"ζ = 0": [0, 0, 0, 95, 95, 110, 115, 115, 148, 148, 150, 154, 195, 195, 208], "ζ = 1/4*": [20, 20, 33, 94, 94, 110, 113, 113, 149, 149, 150, 154, 195, 195, 206], "ζ = 1/2": [38, 38, 63, 91, 91, 108, 108, 110, 150, 151, 151, 152, 195, 195, 201], "ζ = 3/4*": [53, 53, 83, 83, 87, 105, 105, 109, 148, 150, 151, 151, 192, 195, 195], "ζ = 1": [62, 62, 75, 75, 98, 103, 103, 107, 146, 148, 151, 151, 187, 194, 194]}}, "density_of_states": {"bin_width_cm-1": 20, "percent_of_modes": [0, 1, 3, 10, 24, 10, 9, 15, 11, 11, 5, 1]}, "mean_frequency_cm-1": 128, "mean_frequency_by_element_cm-1": {"Ba": 100, "Pt": 101, "Ge": 145}, "debye_temperature_of_the_mean_frequency_K": 245, "widest_gap_cm-1": 0, "zero_point_energy_meV_per_atom": 23.7, "vibrational_free_energy_meV_per_atom": {"50 K": 23, "100 K": 18, "200 K": -6, "298 K": -42, "600 K": -194, "1000 K": -456}, "vibrational_entropy_J_per_K_mol_atoms": {"50 K": 4.9, "100 K": 15.1, "200 K": 29.8, "298 K": 39.3, "600 K": 56.4, "1000 K": 69.1}, "isochoric_heat_capacity_J_per_K_mol_atoms": {"50 K": 10.1, "100 K": 18.8, "200 K": 23.1, "298 K": 24.1, "600 K": 24.7, "1000 K": 24.9}, "isochoric_specific_heat_at_298_K_J_per_g_K": 0.219, "mean_on_site_force_constant_N_per_m": {"Ba": 89, "Pt": 135, "Ge": 98}, "rms_displacement_along_one_axis_at_298_K_Å": {"Ba": 0.085, "Pt": 0.076, "Ge": 0.087}, "rms_displacement_along_one_axis_at_0_K_Å": {"Ba": 0.037, "Pt": 0.031, "Ge": 0.043}, "rms_displacement_by_axis_at_298_K_Å": {"Ba": {"c": 0.084, "perpendicular to c": 0.085}, "Pt": {"c": 0.076, "perpendicular to c": 0.076}, "Ge": {"c": 0.082, "perpendicular to c": 0.09}}}, "structure": {"cell": {"a": 4.588, "c": 10.292}, "sites": [["Ba", "2a", 0, 0, 0], ["Pt", "2a", 0, 0, 0.3507], ["Ge", "2a", 0, 0, 0.5993], ["Ge", "4b", 0, 0.5, 0.2453]], "relaxed_in": "r²SCAN", "starting_structure": "a measured one from the Crystallography Open Database"}, "ground_state": {"method": "r²SCAN", "program": "dft", "energy_above_hull_meV_per_atom": 0, "magnetic_order": "none"}, "notes_on_the_results": {"notes": ["The zone's boundary is listed only where a wave doubles the cell. The softest mode there has 61% of its kinetic energy on Pt and 37% on Ge, and moves the atoms mostly perpendicular to c. Pt moves furthest.", "The spectrum has no gap wider than 6 cm⁻¹."]}, "run_times": {"this_property": ["r²SCAN single point (5 atoms, 1,024 k-points): 19 s on 4 vCPUs (AMD EPYC).", "r²SCAN single point, 58 runs: from 15 s (5 atoms, 1,024 k-points) to 84 s (20 atoms, 256 k-points) on 16 vCPUs (AMD EPYC), summing to 51 min.", "phonopy, phonon spectrum and thermal properties from given force constants (5 atoms): 2 s on 4 vCPUs (AMD EPYC).", "phonopy, phonon density of states from given force constants (5 atoms): 2 s on 4 vCPUs (AMD EPYC).", "phonopy, phonon dispersion from given force constants (5 atoms): 2 s on 4 vCPUs (AMD EPYC).", "Together these used 14 vCPU-hours."]}}